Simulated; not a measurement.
{"formula": "VNi3Ir", "space_group": "Cm", "property": "orbital make-up of the electronic states", "method": {"name": "r²SCAN, with Löwdin's projections of the states", "program": "our DFT code", "known_error": "In our tests on 61 crystals, our DFT code and VASP agreed within 0.05 eV on a centre and 1 point on a share nine times in ten, but another choice of orbitals often changes a share by 10 to 60% of itself, and typically moves a centre by 0.1 eV, or by 0.3 for an early metal's d and 0.7 for a metal's p."}, "notes": ["Our DFT code projects the states on free atoms' orbitals, made orthogonal by Löwdin's method, and our own script averages over energy, so counts and shares are approximate.", "A shell's centre is the mean energy of the middle 80% of its filled states, over all its element's atoms, and its marks are the means around their 10% and 90% points. Its count includes its share of the bonds, so a formally empty shell has one too.", "Energies are from the Fermi level, and states are counted down to −12 eV, or −17 for V 3d. A shell may have gaps between its marks, so its centre is a mean and needn't be a level. Weight in a distant band can pull a mark far out, and the centre too.", "Densities of states are of both spins, and are converged to about 5%, except beside narrow peaks and in dips. Those at the Fermi level are averaged over about 0.1 eV, so beside a steep edge they take in its tail.", "The rest of the states lies in shells that aren't named, such as most elements' outer s, or in no orbital, as between the atoms. Most metals' empty p shells aren't projected on, so their neighbours' counts and shares take in part of that weight.", "These states are calculated without spin–orbit coupling, which would split Ir 5d.", "The remaining notes are on the crystal's structure and ground state.", "r²SCAN can give a metal moments that are too large, or that the real one lacks, and can choose the wrong order."], "values": {"filled_shells": {"V 3d": {"electrons_per_atom": 3.9, "centre_eV": -2.46, "lower_mark_eV": -5.2, "upper_mark_eV": -0.4}, "Ni 3d": {"electrons_per_atom": 8.8, "centre_eV": -2.22, "lower_mark_eV": -4.3, "upper_mark_eV": -0.7}, "Ir 5d": {"electrons_per_atom": 8.0, "centre_eV": -3.75, "lower_mark_eV": -5.5, "upper_mark_eV": -0.9}}, "states_at_the_fermi_level_per_eV_per_atom": 1.06, "mean_states_per_eV_per_atom_in_ranges_from_the_fermi_level": {"−1.5 to 0 eV": 1.48, "−0.3 to 0 eV": 0.99, "0 to 0.3 eV": 1.1, "0 to 1.5 eV": 0.94}, "shares_at_the_fermi_level_percent": {"Ni 3d": 59, "V 3d": 20, "Ir 5d": 13, "the rest": 8}, "states_at_the_fermi_level_per_eV_per_atom_of_its_element": {"V 3d": 1.07, "Ni 3d": 1.04, "Ir 5d": 0.67}}, "structure": {"cell": {"a": 8.013, "b": 3.59, "c": 5.657, "beta": 133.85}, "sites": [["V", "2a", 0, 0, 0], ["Ni", "2a", 0.1911, 0, 0.5831], ["Ni", "2a", 0.4017, 0, 0.208], ["Ni", "2a", 0.7966, 0, 0.4], ["Ir", "2a", 0.5979, 0, 0.8036]], "relaxed_in": "r²SCAN", "starting_structure": "a calculated one from the Alexandria database"}, "ground_state": {"method": "r²SCAN", "program": "our DFT code", "energy_above_hull_meV_per_atom": 56, "magnetic_order": "ferromagnetic"}, "notes_on_the_results": {"notes": ["Within 1.5 eV of the Fermi level the density of states, per eV and atom and averaged over about 0.1 eV, is highest (2.23) at the lower end of that range. Within 1.5 eV of the Fermi level it is lowest (0.54) at +0.80 eV."]}, "run_times": {"this_property": ["Our DFT code, r²SCAN single point with density of states (5 atoms, 12×12×12 k-mesh, 21×21×21 k-mesh for the density of states, spin-polarised): 3.1 min on 16 vCPUs (AMD EPYC)."]}}